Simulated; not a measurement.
{"formula": "InPO4", "space_group": "I4_1/amd", "property": "refractive index and optical absorption", "method": {"name": "r²SCAN by independent particles, moved to HSE06's gap, without excitons, local fields, phonons or spin–orbit coupling", "program": "dft", "known_error": "In our tests on 54 crystals with direct gaps over 1.2 eV, it missed the refractive index measured below the gap by 3% on average, while Abbe numbers were about a quarter too high, and absorption near the edge was often only half the measured."}, "notes": ["The remaining notes are on the crystal's structure and ground state.", "The gap in r²SCAN is typically 20 to 30% too narrow, by our tests."], "values": {"refractive_index_at_long_wavelengths": 1.76, "electronic_permittivity": 3.08, "refractive_index_at_589_nm": 1.77, "refractive_index_at_589_nm_by_polarisation": {"across c": 1.75, "along c": 1.81}, "birefringence_at_long_wavelengths": 0.054, "birefringence_at_589_nm": 0.054, "abbe_number": 66, "onset_of_direct_absorption_at_1_per_μm_eV": 6.35, "onset_above_band_gap_eV": 1.21, "onset_of_direct_absorption_at_10_per_μm_eV": 6.77, "direct_absorption_at_589_nm_per_μm": 0, "efficiency_of_an_ideal_solar_cell_0.5_μm_thick_by_direct_absorption_percent": 0.0}, "measured": ["Measured on InPO4 (orthorhombic, Cmcm): refractive index 1.618 (middle principal value).", "Measured on InPO4 (orthorhombic, Cmcm): refractive index 1.608 (least principal value).", "Measured on InPO4 (orthorhombic, Cmcm): refractive index 1.623 (greatest principal value)."], "structure": {"origin_choice": 2, "cell": {"a": 6.688, "c": 5.903}, "sites": [["In", "4a", 0, 0.75, 0.125], ["P", "4b", 0, 0.25, 0.375], ["O", "16h", 0, 0.072, 0.2087]], "relaxed_in": "r²SCAN", "starting_structure": "a calculated one from the Open Quantum Materials Database"}, "ground_state": {"method": "r²SCAN", "program": "dft", "energy_above_hull_meV_per_atom": 38, "magnetic_order": "none"}, "notes_on_the_results": {"notes": ["Every transition is moved up by 1.16 eV, which makes the least direct gap 5.14 eV, as in HSE06. That is also its band gap.", "The transition across r²SCAN's least direct gap, at Γ, is forbidden or nearly so: its Kane energy 2|p|²/m is under 0.01 eV. The first transition at that point whose mean Kane energy is 1 eV or more lies 1.29 eV higher.", "Direct absorption that is under 1 per μm, but can still matter in a thick piece, begins at the least direct gap of 5.14 eV.", "The polarisations' onsets lie close together: their spread, from where one reaches 1 per μm to where all do, is 0.01 eV.", "Up to 12 eV, the mean ε₂, smoothed by 0.1 eV, has peaks of 2.0 at 7.5 eV and 3.9 at 11.3 eV.", "The onsets share the error of HSE06's gap. In our tests on crystals other than halides to which it gave 4 to 6 eV, HSE06 missed 14 measured band gaps by 0.4 eV on average, nearly always too narrow, and 28 edges of absorption by as much, either way.", "The remaining notes are on the crystal's structure and ground state.", "The crystal lies 38 meV per atom above another structure of this formula, a measured one (COD 2310636) in space group Cmcm."]}, "run_times": {"this_property": ["HSE06 single point with band energies (12 atoms, 45 k-points, bands at 4 k-points): 5 s on 16 vCPUs (AMD EPYC).", "r²SCAN single point with independent-particle optics (12 atoms, 5×5×5 k-mesh, 74 bands, k·p interpolation between the k-points): 29 s on 4 vCPUs (Intel Xeon).", "r²SCAN single point with independent-particle optics (12 atoms, 5×5×5 k-mesh, 1 k-point for the optics, 20 empty bands): 8 s on 4 vCPUs (Intel Xeon).", "Together these used 3.8 vCPU-minutes."]}}